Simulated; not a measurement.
{"formula": "Y6NiSe3S2", "space_group": "C2/m", "property": "electric field gradients and quadrupole couplings", "method": {"name": "r²SCAN", "program": "our DFT code", "known_error": "In our tests on 74 crystals, 83 quadrupole couplings of various elements lay typically 10% from the measured ones, and within 25% four times in five, though small ones can be far off."}, "notes": ["The gradients are for atoms at rest. Vzz is the tensor's principal value of largest size. A coupling is the size of eQVzz/h, for the isotope's tabulated quadrupole moment Q (Stone, IAEA, INDC(NDS)-0833, 2021). A site's number counts its element's sites in the structure's order.", "The gradient at Ni is less sure than the known error says. In our repeats of gradients over 0.3 × 10²¹ V/m² that passed our other checks, our DFT code's and VASP's sizes differed by over a quarter at 17 of 48 sites of Ni and 12 of 44 of Ir, against 4% of all others."], "caution": "Some of these results are doubtful; see the notes after them.", "values": {"sites": {"Y1": {"Vzz_1e21_V_per_m2": -4.76, "asymmetry": 0.03}, "Y2": {"Vzz_1e21_V_per_m2": -4.37, "asymmetry": 0.04}, "Ni": {"Vzz_1e21_V_per_m2": -1.94, "asymmetry": 0.85, "isotope": "61Ni", "quadrupole_coupling_size_MHz": 7.61, "highest_NQR_line_MHz": 4.24}, "Se1": {"Vzz_1e21_V_per_m2": 5.09, "asymmetry": 0.03}, "Se2": {"Vzz_1e21_V_per_m2": -2.79, "asymmetry": 0.69}, "S": {"Vzz_1e21_V_per_m2": 0.12, "asymmetry": 0.96, "Vzz_axis": "at 59° to its shortest bond (to Y)", "isotope": "33S", "quadrupole_coupling_size_MHz": 0.195, "highest_NQR_line_MHz": 0.111}}}, "structure": {"cell": {"a": 6.948, "b": 12.026, "c": 7.012, "beta": 109.49}, "sites": [["Y", "4i", 0.2424, 0, 0.769], ["Y", "8j", 0.2337, 0.1589, 0.2276], ["Ni", "2a", 0, 0, 0], ["Se", "2d", 0, 0.5, 0.5], ["Se", "4h", 0, 0.1741, 0.5], ["S", "4g", 0, 0.3341, 0]], "relaxed_in": "r²SCAN", "starting_structure": "a calculated one from the Alexandria database"}, "ground_state": {"method": "r²SCAN", "program": "our DFT code", "energy_above_hull_meV_per_atom": 0, "magnetic_order": "none"}, "notes_on_the_results": {"notes": ["At S, a coarser mesh of k-points changes the gradient by 8%.", "By Löwdin's projections, S's p orbital along the axis of Vzz holds 1.60 electrons, and the two across it 1.58 each on average. These counts move charge from anions to cations, so they compare only between sites with like neighbours, and to about 0.03 electron. In our tests an imbalance of under 0.2 electron followed the gradient poorly.", "At Y1, Y2, Ni, Se1 and Se2, a coarser mesh of k-points may change the gradient by up to a quarter, or by 0.04 × 10²¹ V/m² where it is small.", "Where the asymmetry is near 1, Vzz's sign and axis say little."]}, "run_times": {"this_property": ["Our DFT code, r²SCAN single point with electric field gradients, 2 runs (12 atoms): 18 s (288 k-points) and 40 s (9×9×9 k-mesh) on 16 vCPUs (AMD EPYC).", "Our DFT code, r²SCAN single point (12 atoms, 288 k-points): 22 s on 16 vCPUs (AMD EPYC).", "Together these used 21 vCPU-minutes."]}}